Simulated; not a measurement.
{"formula": "VSeS", "space_group": "R-3m", "property": "optical response and colour of a metal", "method": {"name": "r²SCAN+rVV10", "program": "dft", "known_error": "In our tests on 21 metals, its reflectance near 633 nm missed the measured one by 4 percentage points in the median, but by 19 to 28 in copper, TiN and AuAl₂, and in an earlier test by 38 in VN."}, "notes": ["The spectrum is that of independent particles, without local fields or spin–orbit coupling. The free electrons' damping isn't calculated, but taken as 0.1 eV. The transitions between bands are smeared by 0.1 eV, and their lifetimes, which would smooth peaks and dips, are left out.", "A reflectance is a flat surface's at normal incidence, and the colour is that of its mirror reflection in daylight. They and ε are means over polarisations. The film is free-standing and has that mean ε, and the sunlight is AM1.5G. The sphere is far smaller than the wavelength, and a value for a range is a mean over photon energy.", "These are the figures of the magnetic order that is given, and can change much with that order. The plasma energy and colour can be far off if the moments are false. Local fields would change ε most for light polarised perpendicular to its layers.", "The lowest plasmon is taken as the first energy at which ε₁ rises through zero with an ε₂ under 2, or under 5 if that zero is sharp. The strongest peak of energy loss can lie far higher.", "The remaining notes are on the crystal's structure and ground state.", "Without a U, r²SCAN+rVV10 can turn an insulating sulfide or selenide with moments into a metal, as r²SCAN did GaV₄S₈ in our tests, though most such metals had no gap in HSE06 either.", "r²SCAN+rVV10 can give a metal moments that are too large, or that the real one lacks, and can choose the wrong order."], "caution": "The crystal's structure or ground state is in some doubt; see the notes after the results.", "structure": {"cell": {"a": 3.328, "c": 36.158}, "sites": [["V", "6c", 0, 0, 0.0769], ["Se", "6c", 0, 0, 0.2119], ["S", "6c", 0, 0, 0.3731]], "relaxed_in": "r²SCAN+rVV10", "starting_structure": "a calculated one from the Alexandria database"}, "values": {"unscreened_plasma_energy_of_free_electrons_eV": 1.41, "least_unscreened_plasma_energy_over_polarisations_eV": 0.25, "polarisation_of_plasmon_and_onset": "across c", "lowest_plasmon_eV": 7.25, "interband_onset_eV": null, "reflectance_percent": {"450 nm": 35, "550 nm": 43, "633 nm": 47, "650 nm": 46}, "permittivity_at_633_nm": {"ε1": 3.2, "ε2": 15}, "interband_ε2": {"0.5 eV": 20, "0.75 eV": 17, "1 eV": 23, "1.25 eV": 18, "1.5 eV": 13, "2 eV": 14, "3 eV": 7.2, "5 eV": 8.1}, "colour_CIELAB": {"L*": 72, "a*": 0, "b*": 11, "C*": 11}, "sunlight_absorbed_by_an_opaque_piece_percent": 57, "daylight_through_a_10_nm_film_percent": 39, "width_of_hyperbolic_range_eV": 0.0, "absorption_of_a_small_sphere_in_water_um2_per_um3": {"400 to 700 nm": 16, "700 to 1350 nm": 4.2}, "mean_interband_ε2_from_800_to_2500_nm": 18}, "ground_state": {"method": "r²SCAN+rVV10", "program": "dft", "energy_above_hull_meV_per_atom": 43, "magnetic_order": "ferromagnetic", "kind_of_order_is_decided_in_this_method": false}, "notes_on_the_results": {"notes": ["The free electrons' plasma energy is 1.41 eV (1.7 across c and 0.2 along c). The plasmon is given for light polarised across c, where the crystal conducts best. That polarisation's ε₁ first rises through zero at 0.23 eV, but with an ε₂ of 64 that is too damped to count as a plasmon. The lowest zero that is sharp, or has little loss, is the plasmon at 7.25 eV. By axis, the lowest plasmons are: 7.25 eV (a zero at 0.23 eV is too damped) across c and none under 8 eV (a zero at 5.44 eV is too damped) along c.", "Up to 8 eV, the mean ε₂ of the transitions between bands has local peaks of 25 at 1.1 eV, 17 at 1.7 eV and 12 at 3.9 eV. For light polarised across c, the ε₂ of the transitions between bands is already over 1 at 0.3 eV, the lowest energy that is looked at, so no onset is given. A clear window, in which it stays under 1 just above the plasmon, is looked for only where the plasmon lies under 5 eV.", "At 633 nm, by axis, ε is −0.96 + 20i across c and 12 + 4.4i along c. Depending on the polarisation, it reflects 54% across c and 32% along c, a contrast of 22 points.", "Between 0.5 and 5 eV, a small sphere of it in water absorbs with its most prominent peak at 2.84 eV, where its cross-section for each volume is 21 μm² per μm³ and ε is 1.8 + 7.9i for the polarisation that absorbs most. By 5 eV that cross-section has risen further, to 62. The sphere's plasmon needs ε₁ near −3.5 and a small ε₂.", "From 5.44 eV to 6.27 eV, ε₁ is negative for one polarisation and positive for another, and that is the widest of several such stretches. But to count as hyperbolic it has to be larger in size than ε₂ in both, and no such range is 0.05 eV wide. Within that stretch it comes nearest at 6.00 eV, where ε is −2.1 + 4.4i across c and 1.6 + 5.9i along c.", "The remaining notes are on the crystal's structure and ground state.", "The crystal's relaxation began in space group C2/m with 6 atoms in the primitive cell, and ended within 0.03 Å of the higher symmetry of space group R-3m.", "The magnetic order is undecided, since the lowest states are too close to rank with confidence."]}, "run_times": {"this_property": ["r²SCAN+rVV10 single point with independent-particle optics (6 atoms, 900 k-points, 80 bands, k·p interpolation between the k-points, spin-polarised): 66 s on 16 vCPUs (AMD EPYC)."]}}